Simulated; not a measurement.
{"formula": "RbHTeOF4", "space_group": "C2/c", "property": "elastic stiffness", "method": {"name": "r²SCAN, from the stresses under strains of about 1% with the atoms relaxed, at 0 K", "program": "dft", "known_error": "In our tests of r²SCAN on semiconductors and insulators without moments, the bulk modulus was typically 6% from the measured one (167 crystals), and the shear modulus 4%, mostly too high (57)."}, "notes": ["The constants are the independent ones, in Voigt's notation, with x along a and y in the plane of a and b.", "The first three moduli are a polycrystal's, as Hill's means of Reuss's and Voigt's bounds, and they give the sound speeds and the Debye temperature. The hydrostatic bulk modulus is a single crystal's, in the limit of zero pressure. The minimum conductivity is Cahill's estimate of what vibrations alone would carry in the same solid fully disordered, at high temperature, and isn't the crystal's.", "An elastically stable crystal can still have unstable vibrations.", "The values leave out spin–orbit coupling.", "The remaining notes are on the crystal's structure and ground state.", "The gap of a halide in r²SCAN is typically 25 to 35% too narrow, by our tests."], "structure": {"cell": {"a": 15.815, "b": 4.864, "c": 13.723, "beta": 93.59}, "sites": [["Rb", "8f", 0.1499, 0.1062, 0.3694], ["H", "8f", 0.1814, 0.1399, 0.1274], ["Te", "8f", 0.0876, 0.4673, 0.6227], ["O", "8f", 0.1872, 0.3241, 0.1565], ["F", "8f", 0.0287, 0.1812, 0.1468], ["F", "8f", 0.1008, 0.3785, 0.7657], ["F", "8f", 0.1006, 0.3921, 0.9862], ["F", "8f", 0.1786, 0.1822, 0.5896]], "relaxed_in": "r²SCAN", "starting_structure": "a calculated one from the Materials Project"}, "values": {"bulk_modulus_GPa": 18.8, "shear_modulus_GPa": 8.9, "young_modulus_GPa": 23.1, "poisson_ratio": 0.29, "elastically_stable": true, "elastic_constants_GPa": {"C11": 39.2, "C12": 10.3, "C13": 5.6, "C22": 40.5, "C23": 11.0, "C33": 36.1, "C44": 8.6, "C55": 4.0, "C66": 8.0, "C15": 1.4, "C25": -0.2, "C35": -0.7, "C46": 0.5}, "density_g_per_cm3": 3.86, "hydrostatic_bulk_modulus_GPa": 18.7, "bulk_modulus_bounds_GPa": [18.7, 18.8], "shear_modulus_bounds_GPa": [7.8, 10.0], "universal_anisotropy_index": 1.4, "bulk_over_shear_modulus": 2.1, "young_moduli_along_x_y_z_GPa": [35.8, 35.2, 32.8], "linear_compressibilities_along_x_y_z_per_TPa": [18.9, 14.3, 20.4], "longitudinal_sound_speed_km_per_s": 2.82, "transverse_sound_speed_km_per_s": 1.52, "mean_sound_speed_km_per_s": 1.7, "debye_temperature_K": 199, "minimum_lattice_thermal_conductivity_W_per_m_K": 0.5}, "ground_state": {"method": "r²SCAN", "program": "dft", "energy_above_hull_meV_per_atom": 0, "magnetic_order": "none"}, "notes_on_the_results": {"notes": ["The remaining notes are on the crystal's structure and ground state.", "The crystal's relaxation began in space group Cc with 32 atoms in the primitive cell, and ended within 0.03 Å of the higher symmetry of space group C2/c."]}, "run_times": {"this_property": ["r²SCAN relaxation in a fixed cell for the elastic constants, 9 runs (32 atoms, 40 k-points): from 13 s (1 step) to 2.2 min (7 steps) on 16 vCPUs, summing to 9.6 min."]}}